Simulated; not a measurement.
{"formula": "Li2MnO2F", "space_group": "P-1", "property": "effective masses", "method": {"name": "r²SCAN+U without spin–orbit coupling or phonons, as the bare bands' conductivity masses, averaged over each edge's carriers at 300 K", "program": "The DFT code and BoltzTraP2 26.3.1"}, "notes": ["A carrier's mass is the harmonic mean over directions.", "The distance to the next band is the least at one k-point, among the states within 0.1 eV of the edge.", "The moments are held in their order, which a real crystal may have lost at 300 K. Another order, even of nearly the same energy, can halve or double a heavy mass.", "Values are capped at 50 mₑ. A heavier mass is only rough, and the interpolation's noise can make it far too light.", "These masses can depend strongly on the U, and with the same U two codes differed by a quarter in one of our tests. Real carriers in such a crystal may hop as small polarons, which are left out.", "The remaining notes are on the crystal's structure and ground state.", "The crystal's structure is within 0.1 Å of space group C2/m.", "In our tests on oxides, the gap in r²SCAN with a U missed measured ones by 0.5 eV on average, and was about as often too wide as too narrow.", "r²SCAN+U can choose the wrong magnetic order, or give one to a crystal that really has none."], "caution": "Some of these results are doubtful; see the notes after them.", "values": {"electron_mass_mₑ": 2.9, "electron_masses_by_direction_mₑ": {"along a": 1.0, "at 4° from the normal to the ac plane": 14, "normal to the ab plane": "over 50"}, "electron_density_of_states_mass_mₑ": 6.2, "effective_density_of_conduction_states_at_300_K_per_cm3": 3.8e+20, "distance_to_the_next_conduction_band_of_its_spin_eV": 0.04, "hole_mass_mₑ": 4.8, "hole_masses_by_direction_mₑ": {"at 16° from the normal to the bc plane": 1.9, "at 16° from b": 11, "normal to the ab plane": "over 50"}, "hole_density_of_states_mass_mₑ": 6.7, "effective_density_of_valence_states_at_300_K_per_cm3": 4.4e+20, "distance_to_the_next_valence_band_of_its_spin_eV": 0.03}, "structure": {"cell": {"a": 2.817, "b": 3.003, "c": 14.272, "alpha": 85.93, "beta": 89.85, "gamma": 62.27}, "sites": [["Li", "1a", 0, 0, 0], ["Li", "1b", 0, 0, 0.5], ["Li", "2i", 0.3401, 0.3167, 0.1595], ["Mn", "2i", 0.3274, 0.3454, 0.6701], ["O", "2i", 0.0292, 0.9413, 0.2506], ["O", "2i", 0.3163, 0.3674, 0.4091], ["F", "2i", 0.3267, 0.3477, 0.9203]], "relaxed_in": "r²SCAN+U (U = 1.7 eV on Mn)", "starting_structure": "a calculated one from the Materials Project"}, "ground_state": {"method": "r²SCAN+U", "program": "dft", "energy_above_hull_meV_per_atom": 20, "magnetic_order": "antiferromagnetic"}, "notes_on_the_results": {"notes": ["Electrons: 1.04 mₑ along a, 14.3 at 4° from the normal to the ac plane and 1200 normal to the ab plane, with a harmonic mean of 2.90. Their density-of-states mass, with all bands and valleys, is 6.16 mₑ. At the edge's own wavevector, the next band of its spin lies 0.12 eV higher. Among the states within 0.1 eV of the edge, that vertical distance falls to about 0.04 eV.", "Holes: 1.89 mₑ at 16° from the normal to the bc plane, 10.7 at 16° from b and 1900 normal to the ab plane, with a harmonic mean of 4.80. Their density-of-states mass, with all bands and valleys, is 6.74 mₑ. At the edge's own wavevector, the next band of its spin lies 0.14 eV lower. Among the states within 0.1 eV of the edge, that vertical distance falls to about 0.03 eV.", "HSE06 puts a band edge in another valley, so the masses may differ from these.", "The gap of these bands, 1.93 eV, is well under HSE06's, 3.46, but HSE06 can overstate the gaps of such compounds, so either may be the nearer.", "The magnetic cell is twice as large as the crystal's primitive cell. That folds the bands, so the next band can be the same one, brought from another wavevector."], "on_the_method": {"known_error": "We have no test on magnets or on bands as narrow as its holes', whose masses depend strongly on the functional and the U, and whose real carriers often hop as small polarons."}}, "run_times": {"this_property": ["r²SCAN+U single point with band energies, 6 runs (24 atoms, 240 k-points, spin-polarised): from 24 s (bands at 124 k-points) to 53 s (bands at 320 k-points) on 16 vCPUs (AMD EPYC), summing to 3.8 min.", "BoltzTraP2, band interpolation and Boltzmann transport (24 atoms, 8 bands, 642 irreducible k-points): 11 s on 4 vCPUs (AMD EPYC).", "Together these used 61 vCPU-minutes."]}}